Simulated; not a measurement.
{"formula": "Li2MnHf2Se6", "space_group": "C2/m", "property": "band gap", "method": {"name": "HSE06, without phonons or spin–orbit coupling, but for the values that name the coupling", "program": "dft", "known_error": "In our tests on eight chalcogenides of divalent manganese, HSE06 missed the measured gap by 0.3 eV on average, and was about 1 eV too narrow in the one oxide."}, "notes": ["Whether the gap is direct is judged in the zone of the magnetic cell, which is twice as large as the crystal's primitive cell and folds its bands.", "That is with the moments along c, and is only an estimate, since a magnet's band edges may be other states in the two methods.", "The remaining notes are on the crystal's structure and ground state.", "r²SCAN can choose the wrong magnetic order, or give one to a crystal that really has none."], "structure": {"cell": {"a": 6.575, "b": 11.53, "c": 6.821, "beta": 108.74}, "sites": [["Li", "4g", 0, 0.1675, 0], ["Mn", "2c", 0, 0, 0.5], ["Hf", "4h", 0, 0.3339, 0.5], ["Se", "4i", 0.2569, 0, 0.2631], ["Se", "8j", 0.2488, 0.1713, 0.7392]], "relaxed_in": "r²SCAN", "starting_structure": "a calculated one from the Alexandria database"}, "values": {"band_gap_eV": 1.76, "gap_type": "indirect", "least_direct_gap_eV": 1.8, "band_gap_with_spin_orbit_eV": 1.76}, "ground_state": {"method": "r²SCAN", "program": "dft", "energy_above_hull_meV_per_atom": 15, "band_gap_eV": 1.13, "band_gap_with_spin_orbit_eV": 1.12, "magnetic_order": "antiferromagnetic"}, "notes_on_the_results": {"notes": ["Spin–orbit coupling doesn't change the gap in r²SCAN on this structure, and so is taken not to change HSE06's."]}, "run_times": {"this_property": ["HSE06 single point with band energies (22 atoms, 18 k-points, bands at 6 k-points, spin-polarised): 2.3 min on 32 vCPUs (Intel Xeon)."]}}